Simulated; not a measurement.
{"formula": "Sc3Mn3Al7Si5", "space_group": "P6_3/mmc", "property": "orbital make-up of the electronic states", "method": {"name": "r²SCAN, with Löwdin's projections of the states", "program": "our DFT code", "known_error": "In our tests on 61 crystals, our DFT code and VASP agreed within 0.05 eV on a centre and 1 point on a share nine times in ten, but another choice of orbitals often changes a share by 10 to 60% of itself, and typically moves a centre by 0.1 eV, or by 0.3 for an early metal's d and 0.7 for a metal's p."}, "notes": ["Our DFT code projects the states on free atoms' orbitals, made orthogonal by Löwdin's method, and our own script averages over energy, so counts and shares are approximate.", "A shell's centre is the mean energy of the middle 80% of its filled states, over all its element's atoms, and its marks are the means around their 10% and 90% points. Its count includes its share of the bonds, so a formally empty shell has one too.", "Energies are from the Fermi level, and states are counted down to −12 eV, or −17 for Sc 3d, Al 3p and Si 3p. A shell may have gaps between its marks, so its centre is a mean and needn't be a level. Weight in a distant band can pull a mark far out, and the centre too.", "Densities of states are of both spins, and are converged to about 5%, except beside narrow peaks and in dips. Those at the Fermi level are averaged over about 0.1 eV, so beside a steep edge they take in its tail.", "The rest of the states lies in shells that aren't named, such as most elements' outer s, or in no orbital, as between the atoms. Most metals' empty p shells aren't projected on, so their neighbours' counts and shares take in part of that weight.", "The d shell of Sc is wide enough to take in part of the neighbours' states, so its weight in the filled states and at the Fermi level can be too high."], "caution": "The crystal's structure or ground state is in some doubt; see the notes after the results.", "structure": {"cell": {"a": 8.278, "c": 8.902}, "sites": [["Sc", "6h", 0.2005, 0.401, 0.25], ["Mn", "6g", 0.5, 0, 0], ["Al", "2b", 0, 0, 0.25], ["Al", "12k", 0.1643, 0.3286, 0.58], ["Si", "4f", "1/3", "2/3", 0.0374], ["Si", "6h", 0.5598, 0.1196, 0.25]], "relaxed_in": "r²SCAN", "starting_structure": "a measured one from the Crystallography Open Database"}, "values": {"filled_shells": {"Sc 3d": {"electrons_per_atom": 2.0, "centre_eV": -2.5, "lower_mark_eV": -6.2, "upper_mark_eV": -0.7}, "Mn 3d": {"electrons_per_atom": 6.2, "centre_eV": -1.71, "lower_mark_eV": -4.1, "upper_mark_eV": -0.5}, "Al 3p": {"electrons_per_atom": 2.2, "centre_eV": -4.26, "lower_mark_eV": -9.1, "upper_mark_eV": -1.3}, "Si 3p": {"electrons_per_atom": 2.9, "centre_eV": -4.04, "lower_mark_eV": -8.5, "upper_mark_eV": -1.3}}, "states_at_the_fermi_level_per_eV_per_atom": 0.14, "mean_states_per_eV_per_atom_in_ranges_from_the_fermi_level": {"−1.5 to 0 eV": 0.58, "−0.3 to 0 eV": 0.26, "0 to 0.3 eV": 0.25, "0 to 1.5 eV": 0.51}, "shares_at_the_fermi_level_percent": {"Mn 3d": 35, "Al 3p": 23, "Sc 3d": 21, "Si 3p": 8, "the rest": 12}, "states_at_the_fermi_level_per_eV_per_atom_of_its_element": {"Sc 3d": 0.18, "Mn 3d": 0.3, "Al 3p": 0.083, "Si 3p": 0.041}}, "ground_state": {"method": "r²SCAN", "program": "our DFT code", "energy_above_hull_meV_per_atom": 9, "magnetic_order": "antiferromagnetic"}, "notes_on_the_results": {"notes": ["Within 1.5 eV of the Fermi level the density of states, per eV and atom and averaged over about 0.1 eV, is highest (0.86) at −0.95 eV. Within 1.5 eV of the Fermi level it is lowest (0.14) at the Fermi level.", "The remaining notes are on the crystal's structure and ground state.", "DFT often gives a metal weak moments that the real one lacks, so this one's may not be real."]}, "run_times": {"this_property": ["Our DFT code, r²SCAN single point with density of states (36 atoms, 100 k-points, 648-point k-mesh for the density of states, spin-polarised): 3.2 min on 16 vCPUs (AMD EPYC)."]}}